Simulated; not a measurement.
{"formula": "RbCe(CO3)2", "space_group": "C2/c", "property": "band gap", "method": {"name": "HSE06, without phonons or spin–orbit coupling", "program": "dft", "known_error": "We have no test on such magnets, and in our tests on 44 magnetic insulators of 3d metals HSE06 missed the measured gap by 0.7 eV on average."}, "notes": ["Coordinates of k are in the reciprocal axes of the conventional cell.", "The remaining notes are on the crystal's structure and ground state.", "r²SCAN+U can choose the wrong magnetic order, or give one to a crystal that really has none."], "caution": "The crystal's structure or ground state is in some doubt; see the notes after the results.", "values": {"band_gap_eV": 4.41, "gap_type": "direct", "valence_top_at": "zone-boundary point k = (0, 1, 0)", "conduction_bottom_at": "zone-boundary point k = (0, 1, 0)", "least_direct_gap_eV": 4.41, "sizes_of_the_largest_moments_within_atomic_spheres_μB": {"Ce": 0.95}}, "structure": {"cell": {"a": 8.904, "b": 9.865, "c": 7.226, "beta": 111.42}, "sites": [["Rb", "4e", 0, 0.1224, 0.25], ["Ce", "4e", 0, 0.6045, 0.25], ["C", "8f", 0.2304, 0.3821, 0.2591], ["O", "8f", 0.0909, 0.3846, 0.1129], ["O", "8f", 0.1744, 0.2179, 0.7186], ["O", "8f", 0.2355, 0.0178, 0.6198]], "relaxed_in": "r²SCAN+U (U = 1 eV on Ce)", "starting_structure": "a calculated one from the Alexandria database"}, "ground_state": {"method": "r²SCAN+U", "program": "dft", "energy_above_hull_meV_per_atom": 0, "band_gap_eV": 2.06, "magnetic_order": "ferromagnetic", "kind_of_order_is_decided_in_this_method": false}, "notes_on_the_results": {"notes": ["Both edges belong to the majority spin.", "The valence bands are as high at Γ, to within 0.01 eV.", "The remaining notes are on the crystal's structure and ground state.", "The magnetic order is undecided, since the lowest states are too close to rank with confidence."]}, "run_times": {"this_property": ["HSE06 single point with band energies (20 atoms, 30 k-points, bands at 6 k-points, spin-polarised): 8.0 min on 16 vCPUs (AMD EPYC)."]}}